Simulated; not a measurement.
{"title": "On α-AlF₃(01-12) at its fivefold site, one Al atom takes 2 NH₃", "sort": "ligand addition", "process": "A model of a step in thermal atomic layer etching. Materials and reagents are varied systematically, so this pair needn't be a known or workable etch.", "surface": "α-AlF₃(01-12) at its fivefold site. The reacting atom is one of the top Al atoms, chosen for its low coordination. It starts with 5 F as neighbours, of which no F is terminal.", "notation": "Each energy is that of its equation's right side less the left, so it's negative where energy is released. What isn't in square brackets is a gas.", "series": [{"series": "On fluorides and fluorinated surfaces, a metal atom takes 2 NH₃", "what_changes": "the surface", "here": "α-AlF₃(01-12) at its fivefold site"}, {"series": "On surfaces of AlF₃, a metal atom takes 2 NH₃", "what_changes": "the face or the site", "here": "α-AlF₃(01-12) at its fivefold site"}, {"series": "On the fivefold site of the (01-12) face of a trifluoride of corner-sharing octahedra, a metal atom takes 2 NH₃", "what_changes": "the compound", "here": "AlF₃"}, {"series": "On α-AlF₃(01-12) at its fivefold site, one Al atom takes 2 of a neutral base", "what_changes": "the ligand", "here": "NH₃"}, {"series": "On α-AlF₃(01-12) at its fivefold site, one Al atom takes one NH₃ after another", "what_changes": "their number", "here": 2}], "method": {"slab": "The slab was cut from the crystal, at r²SCAN+rVV10's lattice, as a stoichiometric and nonpolar one whose ending the learned potential PET-MAD chose. Both its sides were relaxed in r²SCAN+rVV10 before its lowest atoms were held. For this record DFT relaxed all but the 56 held atoms of the slab's 192 (Al₄₈F₁₄₄), in a periodic cell of 13.87 by 13.87 Å at 88° (1.92 nm²) that is 30 Å high.", "dft": "Plane-wave PAW DFT in our DFT code, with a cutoff of 570 eV (around which the plane waves fade out), the Γ point alone, Gaussian smearing of 0.02 eV and a dipole correction. Each gas is one molecule in a box, at the same cutoff. Structures were converged on r²SCAN+rVV10's own forces, to 0.03 eV/Å unless a doubt says otherwise, by our optimiser, in which a learned potential only chooses the next point. Each energy is then a single point with a search for lower electronic states, magnetic ones included. The values in HSE06-D3(BJ), rev-vdW-DF2, RPBE and ωB97M-V are such single points on r²SCAN+rVV10's structures, and not those methods' own minima or saddles. RPBE has no dispersion term, so can put a state that dispersion binds, as it does a large adsorbed molecule, far too high.", "search": "Each changed surface was searched with the potential PET-MAD-S 1.6, learned from r²SCAN without spin, with D3(BJ) added, in 144 to 576 relaxations from random starts, short hot dynamics, ligands placed anew and hops of anions. Only forms in which every ligand is whole and bonded to the reacting atom, and no other metal atom has moved by over 1.6 Å, were counted. Those counts include a deeper search, from new starts and with more moves of anions, for the surface with 2 NH₃ on its Al atom and the surface without its Al atom and 3 F. The vacancy was also searched without the limit on moves. More starts were then made from these states' forms and their relatives' (with other ligands, or more or fewer, on this slab or a like one), and most were first relaxed and ranked with a second learned potential. Such a start led DFT to the given form of [the surface without its Al atom and 3 F, with its other metal atoms free to change sites]. This record's counts and times leave out that ranking, and the starts that weren't kept. Molecules' shapes and spins were searched with the learned potential OrbMol-v2. DFT relaxed the lowest one or few of each, and its own lowest is given. A lower form may exist.", "crystal": "The bulk crystal is AlF₃ in the space group R-3c, relaxed in r²SCAN+rVV10, with a 5×5×5 mesh of k-points."}, "known_errors": ["This sort of step hasn't been checked against measurements on surfaces.", "A search with twice the effort and another seed led DFT to a form of one of the changed surfaces over 0.1 eV lower in 11 of 46 repeated cases (by up to 1.33 eV). Those repeats were made without any deeper search. On halides, slabs with 1.5 to 2.1 times the atoms changed 12 cases' energies by 0.076 eV on average (2.1% of their mean size), and by at most 0.22. VASP, on the same structures and where it found the same total moments, changed 26 cases' energies by 0.035 eV on average (1.3% of their mean size), and by at most 0.18. A finer k-mesh changed 24 cases' energies by 0.007 eV on average (0.2% of their mean size), and by at most 0.08.", "With two or more ligands on the atom, one search alone can miss a far lower form. ", "Molecules and crystals passed our check of the changes between like cases, against measured or tabulated enthalpies, which include the vibrations that these energies lack. r²SCAN+rVV10's mean errors, with their shares of the enthalpies' mean size, were 0.17 eV (5%) for 19 sublimations of halides, 0.10 eV (9%) for 13 gaseous dimers and adducts, 0.31 eV (33%) for 9 gas reactions that each exchange two to four F for Cl (half of it from InF₃ alone) and 0.33 eV (35%) for 4 reactions that form gaseous acetylacetonates. In the first two groups its values mostly lie above the enthalpies. On r²SCAN+rVV10's structures the four shares were 4, 8, 50 and 52% in HSE06-D3(BJ); 11, 10, 39 and 46% in rev-vdW-DF2; 43, 42, 41 and 53% in RPBE; 4, 5, 35 and 24% in ωB97M-V.", "Energies are electronic ones, extrapolated to no smearing, with no zero-point, thermal or entropy terms and no spin–orbit coupling. They hold for this slab and coverage, and the slab's size wasn't varied for this case.", "These are differences between minima. No barrier was calculated, nor any decomposition of the ligands, and each gas is the one written molecule, though some would condense or form larger ones."], "values": [{"quantity": "energy to take up the last ligand", "definition": "[the surface with 1 NH₃ on its Al atom] + NH₃ → [the surface with 2 NH₃ on its Al atom]", "eV": {"r²SCAN+rVV10": 0.32, "HSE06-D3(BJ)": 0.43, "rev-vdW-DF2": 0.38, "RPBE": 0.98, "ωB97M-V": 0.36}, "agreement": "The 4 methods with dispersion agree on the sign, and span 0.11 eV, or 34% of r²SCAN+rVV10's value. RPBE, without dispersion, has the same sign as r²SCAN+rVV10."}, {"quantity": "energy for the atom to leave with its ligands", "definition": "[the surface with 2 NH₃ on its Al atom] → [the surface without its Al atom and 3 F] + AlF₃(NH₃)₂", "eV": {"r²SCAN+rVV10": 5.03, "HSE06-D3(BJ)": 4.49, "rev-vdW-DF2": 4.12, "RPBE": 1.84, "ωB97M-V": 4.81}, "agreement": "The 4 methods with dispersion agree on the sign, and span 0.91 eV, or 18% of r²SCAN+rVV10's value. RPBE, without dispersion, has the same sign as r²SCAN+rVV10."}, {"quantity": "energy for the atom to leave as its plain halide", "definition": "[the starting surface] → [the surface without its Al atom and 3 F] + AlF₃", "eV": {"r²SCAN+rVV10": 5.7, "HSE06-D3(BJ)": 5.23, "rev-vdW-DF2": 4.76, "RPBE": 3.24, "ωB97M-V": 5.46}, "agreement": "The 4 methods with dispersion agree on the sign, and span 0.94 eV, or 16% of r²SCAN+rVV10's value. RPBE, without dispersion, has the same sign as r²SCAN+rVV10."}, {"quantity": "energy of the whole removal from this site", "definition": "[the starting surface] + 2 NH₃ → [the surface without its Al atom and 3 F] + AlF₃(NH₃)₂", "eV": {"r²SCAN+rVV10": 2.85, "HSE06-D3(BJ)": 2.51, "rev-vdW-DF2": 2.21, "RPBE": 1.12, "ωB97M-V": 2.75}, "agreement": "The 4 methods with dispersion agree on the sign, and span 0.64 eV, or 22% of r²SCAN+rVV10's value. RPBE, without dispersion, has the same sign as r²SCAN+rVV10."}, {"quantity": "energy of the vacancy's healing", "definition": "[the surface without its Al atom and 3 F] → [the surface without its Al atom and 3 F, with its other metal atoms free to change sites]", "eV": {"r²SCAN+rVV10": -0.71, "HSE06-D3(BJ)": -0.54, "rev-vdW-DF2": -0.72, "RPBE": -0.78, "ωB97M-V": -0.74}, "agreement": "The 4 methods with dispersion agree on the sign, and span 0.20 eV, or 28% of r²SCAN+rVV10's value. RPBE, without dispersion, has the same sign as r²SCAN+rVV10."}, {"quantity": "energy of the whole removal from the bulk crystal", "definition": "[one Al atom's share of the bulk crystal] + 2 NH₃ → AlF₃(NH₃)₂", "eV": {"r²SCAN+rVV10": 0.59, "HSE06-D3(BJ)": 0.42, "rev-vdW-DF2": 0.28, "RPBE": -0.3, "ωB97M-V": 0.54}, "agreement": "The 4 methods with dispersion agree on the sign, and span 0.31 eV, or 53% of r²SCAN+rVV10's value. RPBE, without dispersion, has the opposite sign to r²SCAN+rVV10."}], "notes": ["In the search for the surface with 2 NH₃ on its Al atom, the learned potential met a form 2.53 eV below its own lowest, in which a ligand was no longer bonded to the reacting atom, and which DFT didn't calculate. That form was passed over, so the state may be metastable.", "In r²SCAN+rVV10 the last NH₃'s uptake costs energy. Only forms that hold it on this Al atom were counted, so that state may be a forced one, whose energy includes the cost of opening the site, or a lower form was missed. The bonds that tie the atom to the surface fall from 5 to 4.", "The energies of leaving and removal are to the vacancy at the atom's own site. Adding the energy of healing gives them once its neighbours have moved."], "states": {"about": "All of these are r²SCAN+rVV10's, unless a key names another method. An atom's number is its place in the cell, and a bonded neighbour is any atom within about 1.3 times the sum of the covalent radii. A slab's gap and edges are those of the whole thin slab at its k-points, surface states and underside included, so they aren't the material's own. Where a molecule has no bound empty level, its LUMO is a state of its box. The dipole is the whole cell's, and is positive where its positive end is on top. Numbers differ from state to state. Positions are those of the reacting atom, its ligands and their bonded neighbours, or of the atoms around a vacancy, with the vacuum along +z.", "each": [{"state": "the starting surface", "formula": "Al₄₈F₁₄₄", "bonded_neighbours_Å": {"Al16": "F102 1.73, F103 1.75, F101 1.76, F100 1.76, F104 1.76"}, "bonds_that_tie_it_to_the_surface_Å": {"Al16": [1.73, 1.75, 1.76, 1.76, 1.76]}, "bader_charges_e": {"Al16": 2.66}, "gap_eV": {"r²SCAN+rVV10": 6.76, "HSE06-D3(BJ)": 8.2}, "band_edges_from_the_vacuum_eV": {"r²SCAN+rVV10": {"highest_filled": -10.18, "lowest_empty": -3.42}, "HSE06-D3(BJ)": {"highest_filled": -11.37, "lowest_empty": -3.17}}, "dipole_e_Å": 0.0, "positions_Å": "Al16 10.92 3.88 14.53; F100 12.66 4.09 14.42; F101 10.80 5.52 15.13; F102 10.51 4.20 12.88; F103 9.29 3.56 15.10; F104 11.20 2.14 14.41"}, {"state": "the surface with 1 NH₃ on its Al atom", "formula": "Al₄₈NH₃F₁₄₄", "other_starts_relaxed_by_dft_lie_higher_by_eV": [0.0], "bonded_neighbours_Å": {"Al16": "F103 1.79, F101 1.80, F100 1.81, F104 1.82, F102 1.83, N193 1.97"}, "bonds_that_tie_it_to_the_surface_Å": {"Al16": [1.79, 1.8, 1.81, 1.82, 1.83]}, "ligands'_bonds_to_metal_atoms_Å": ["NH₃: N193–Al16 1.97"], "rise_from_its_starting_place_Å": 0.2, "bader_charges_e": {"Al16": 2.64, "N193": -1.31, "sum over the ligands": 0.05}, "gap_eV": {"r²SCAN+rVV10": 6.74, "HSE06-D3(BJ)": 8.17}, "dipole_e_Å": 0.61}, {"state": "the surface with 2 NH₃ on its Al atom", "formula": "Al₄₈N₂H₆F₁₄₄", "other_starts_relaxed_by_dft_lie_higher_by_eV": [0.52, 0.68, 0.81, 0.93], "bonded_neighbours_Å": {"Al16": "F100 1.77, F101 1.80, F104 1.82, F102 1.85, N193 1.92, N197 2.01"}, "bonds_that_tie_it_to_the_surface_Å": {"Al16": [1.77, 1.8, 1.82, 1.85]}, "ligands'_bonds_to_metal_atoms_Å": ["NH₃: N193–Al16 1.92", "NH₃: N197–Al16 2.01"], "rise_from_its_starting_place_Å": 0.21, "bader_charges_e": {"Al16": 2.62, "N193": -1.33, "N197": -1.31, "sum over the ligands": 0.07}, "gap_eV": {"r²SCAN+rVV10": 6.57, "HSE06-D3(BJ)": 7.98}, "band_edges_from_the_vacuum_eV": {"r²SCAN+rVV10": {"highest_filled": -9.22, "lowest_empty": -2.65}, "HSE06-D3(BJ)": {"highest_filled": -10.39, "lowest_empty": -2.41}}, "dipole_e_Å": 1.0, "positions_Å": "Al16 11.18 3.82 14.74; F100 12.85 4.18 14.28; F101 10.89 5.56 15.10; F102 10.65 4.13 13.00; F104 11.35 2.07 14.30; N193 9.37 3.47 15.26; H194 9.04 4.21 15.87; H195 9.28 2.60 15.78; H196 8.81 3.42 14.40; N197 11.70 3.51 16.66; H198 12.69 3.71 16.83; H199 11.50 2.55 16.94; H200 11.18 4.11 17.29"}, {"state": "NH₃", "formula": "NH₃", "bader_charges_e": {"N1": -1.05}}, {"state": "the surface without its Al atom and 3 F", "formula": "Al₄₇F₁₄₁", "other_starts_relaxed_by_dft_lie_higher_by_eV": [0.11, 0.18, 0.31], "bonded_neighbours_Å": {"F100": "Al14 1.70", "F101": "Al17 1.64", "Al35": "F176 1.64, F146 1.74, F91 1.78, F103 1.85, F141 1.87", "Al15": "F174 1.64, F98 1.77, F97 1.80, F99 1.82, F137 1.84", "Al17": "F101 1.64, F60 1.76, F114 1.81, F64 1.83, F102 1.83", "Al44": "F179 1.64, F171 1.72, F166 1.77, F167 1.85, F172 1.88", "F99": "Al43 1.78, Al15 1.82", "Al43": "F170 1.73, F168 1.75, F172 1.76, F169 1.77, F99 1.78"}, "gap_eV": {"r²SCAN+rVV10": 6.02, "HSE06-D3(BJ)": 7.42}, "dipole_e_Å": 0.46, "positions_Å": "Al15 11.12 7.30 14.75; Al17 10.87 0.34 14.80; Al35 7.53 3.87 14.70; Al43 14.56 7.33 14.50; Al44 14.53 3.80 14.86; F99 12.89 7.02 15.03; F100 10.51 4.28 12.85; F101 11.01 1.89 15.33"}, {"state": "AlF₃(NH₃)₂", "formula": "AlN₂H₆F₃", "bonded_neighbours_Å": {"Al1": "F4 1.69, F2 1.69, F3 1.69, N9 2.06, N5 2.07"}, "bader_charges_e": {"Al1": 2.6, "F2": -0.9, "F3": -0.9, "F4": -0.9, "N5": -1.18, "N9": -1.17}, "homo_lumo_gap_eV": {"r²SCAN+rVV10": 7.14, "HSE06-D3(BJ)": 7.84}, "positions_Å": "Al1 8.94 8.30 7.94; F2 8.36 9.24 9.22; F3 10.03 8.97 6.83; F4 8.43 6.70 7.76; N5 10.52 7.68 9.11; H6 11.39 7.74 8.61; H7 10.39 6.71 9.40; H8 10.59 8.25 9.95; N9 7.37 8.93 6.76; H10 6.57 9.18 7.33; H11 7.08 8.20 6.12; H12 7.63 9.75 6.21"}, {"state": "AlF₃", "formula": "AlF₃", "bonded_neighbours_Å": {"Al1": "F4 1.63, F3 1.63, F2 1.63"}, "bader_charges_e": {"Al1": 2.6, "F4": -0.87}}, {"state": "the surface without its Al atom and 3 F, with its other metal atoms free to change sites", "formula": "Al₄₇F₁₄₁", "other_starts_relaxed_by_dft_lie_higher_by_eV": [0.34, 0.46, 0.76, 0.89], "bonded_neighbours_Å": {"Al44": "F101 1.77, F100 1.78, F99 1.81, F91 1.90, F102 1.93, F142 1.97", "F102": "Al17 1.89, Al44 1.93", "F99": "Al44 1.81, Al15 1.90", "F100": "Al44 1.78, Al14 1.80", "F101": "Al44 1.77, Al35 1.84", "Al35": "F177 1.63, F175 1.81, F104 1.82, F178 1.83, F101 1.84", "Al16": "F136 1.76, F149 1.78, F105 1.80, F178 1.82, F104 1.82, F103 1.83", "Al33": "F171 1.63, F148 1.77, F147 1.80, F172 1.81, F166 1.89"}, "gap_eV": {"r²SCAN+rVV10": 6.68, "HSE06-D3(BJ)": 8.1}, "dipole_e_Å": 0.27}]}, "run_times": ["r²SCAN+rVV10 relaxation in our DFT code, with the learned potential PET-MAD choosing the steps, 17 runs (188 to 200 atoms): 54 to 347 s each on 16 vCPUs (AMD EPYC, AMD EPYC 9755, Intel Xeon, Intel Xeon 6975P-C).", "r²SCAN+rVV10 single point in our DFT code, with a search for lower electronic states, 17 runs (188 to 200 atoms): 75 to 362 s each on 16 vCPUs (AMD EPYC, AMD EPYC 9755, Intel Xeon, Intel Xeon 6975P-C).", "search for low forms with the learned potential PET-MAD and D3(BJ), 5 runs (188 to 200 atoms): 1,586 to 7,490 s each on 16 vCPUs (AMD EPYC, Intel Xeon).", "search for low forms with the learned potential PET-MAD and D3(BJ), 3 runs (188 to 192 atoms): 2,976 to 3,801 s each on 32 vCPUs (AMD EPYC).", "rev-vdW-DF2 single point in our DFT code, with a search for lower electronic states, 5 runs (188 to 200 atoms): 57 to 162 s each on 16 vCPUs (AMD EPYC, AMD EPYC 9755, Intel Xeon).", "RPBE single point in our DFT code, with a search for lower electronic states, 5 runs (188 to 200 atoms): 40 to 109 s each on 16 vCPUs (AMD EPYC, AMD EPYC 9755, Intel Xeon).", "HSE06-D3(BJ) single point in our DFT code, with a search for lower electronic states, 3 runs (188 to 196 atoms): 16 to 24 s each on one H200.", "ωB97M-V single point in our DFT code, with a search for lower electronic states, 2 runs (188 to 192 atoms): 45 to 52 s each on one H200.", "ωB97M-V single point in our DFT code, with a search for lower electronic states, 3 runs (188 to 200 atoms): 46 to 52 s each on one H100.", "HSE06-D3(BJ) single point in our DFT code, with a search for lower electronic states (200 atoms): 688 s on 16 vCPUs (Intel Xeon).", "a run of our DFT code that needed more memory (200 atoms): 1,403 s on 16 vCPUs (Intel Xeon).", "search for a molecule's low forms with the learned potential OrbMol-v2, 3 runs (4 to 12 atoms): 17 to 33 s each on 8 vCPUs (AMD EPYC).", "r²SCAN+rVV10 relaxation of a molecule in our DFT code, with the learned potential OrbMol-v2 choosing the steps, 3 runs (4 to 12 atoms): 13 to 33 s each on 16 vCPUs (AMD EPYC).", "r²SCAN+rVV10 single point of a molecule in our DFT code, with a search for lower electronic states, 3 runs (4 to 12 atoms): 29 to 55 s each on 8 vCPUs (AMD EPYC).", "rev-vdW-DF2 single point of a molecule in our DFT code, with a search for lower electronic states, 3 runs (4 to 12 atoms): 18 to 42 s each on 8 vCPUs (AMD EPYC).", "RPBE single point of a molecule in our DFT code, with a search for lower electronic states, 3 runs (4 to 12 atoms): 10 to 26 s each on 8 vCPUs (AMD EPYC).", "HSE06-D3(BJ) single point of a molecule in our DFT code, with a search for lower electronic states, 2 runs (4 atoms): 20 to 23 s each on 8 vCPUs (AMD EPYC).", "ωB97M-V single point of a molecule in our DFT code, with a search for lower electronic states, 2 runs (4 atoms): 63 to 68 s each on 8 vCPUs (AMD EPYC).", "HSE06-D3(BJ) single point of a molecule in our DFT code, with a search for lower electronic states (12 atoms): 14 s on one H100.", "ωB97M-V single point of a molecule in our DFT code, with a search for lower electronic states (12 atoms): 18 s on one H200.", "HSE06-D3(BJ) single point in our DFT code, with a search for lower electronic states (188 atoms): 29 s on one H100.", "r²SCAN+rVV10 single point of the bulk crystal in our DFT code, with a search for lower electronic states (8 atoms): 4 s on 16 vCPUs (AMD EPYC).", "rev-vdW-DF2 single point of the bulk crystal in our DFT code, with a search for lower electronic states (8 atoms): 4 s on 16 vCPUs (AMD EPYC).", "RPBE single point of the bulk crystal in our DFT code, with a search for lower electronic states (8 atoms): 3 s on 16 vCPUs (AMD EPYC).", "HSE06-D3(BJ) single point of the bulk crystal in our DFT code, with a search for lower electronic states (8 atoms): 42 s on 16 vCPUs (AMD EPYC).", "ωB97M-V single point of the bulk crystal in our DFT code, with a search for lower electronic states (8 atoms): 23 s on one H200."]}